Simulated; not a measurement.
{"formula": "TaNi15Ge4", "space_group": "P4/mmm", "property": "orbital make-up of the electronic states", "method": {"name": "r²SCAN, with Löwdin's projections of the states", "program": "our DFT code", "known_error": "In our tests on 61 crystals, our DFT code and VASP agreed within 0.05 eV on a centre and 1 point on a share nine times in ten, but another choice of orbitals often changes a share by 10 to 60% of itself, and typically moves a centre by 0.1 eV, or by 0.3 for an early metal's d and 0.7 for a metal's p."}, "notes": ["Our DFT code projects the states on free atoms' orbitals, made orthogonal by Löwdin's method, and our own script averages over energy, so counts and shares are approximate.", "A shell's centre is the mean energy of the middle 80% of its filled states, over all its element's atoms, and its marks are the means around their 10% and 90% points. Its count includes its share of the bonds, so a formally empty shell has one too.", "Energies are from the Fermi level, and states are counted down to −12 eV, or −17 for Ta 5d, Ge 4s and Ge 4p. A shell may have gaps between its marks, so its centre is a mean and needn't be a level. Weight in a distant band can pull a mark far out, and the centre too.", "Densities of states are of both spins, and are converged to about 5%, except beside narrow peaks and in dips. Those at the Fermi level are averaged over about 0.1 eV, so beside a steep edge they take in its tail.", "The rest of the states lies in shells that aren't named, such as most elements' outer s, or in no orbital, as between the atoms. Most metals' empty p shells aren't projected on, so their neighbours' counts and shares take in part of that weight.", "These states are calculated without spin–orbit coupling, which would split Ta 5d."], "values": {"filled_shells": {"Ta 5d": {"electrons_per_atom": 4.1, "centre_eV": -3.97, "lower_mark_eV": -5.8, "upper_mark_eV": -1.7}, "Ni 3d": {"electrons_per_atom": 8.9, "centre_eV": -2.22, "lower_mark_eV": -4.2, "upper_mark_eV": -0.8}, "Ge 4s": {"electrons_per_atom": 1.5, "centre_eV": -9.98, "lower_mark_eV": -11.9, "upper_mark_eV": -3.7}, "Ge 4p": {"electrons_per_atom": 3.1, "centre_eV": -5.08, "lower_mark_eV": -7.5, "upper_mark_eV": -2.4}}, "states_at_the_fermi_level_per_eV_per_atom": 0.21, "mean_states_per_eV_per_atom_in_ranges_from_the_fermi_level": {"−1.5 to 0 eV": 1.58, "−0.3 to 0 eV": 0.39, "0 to 0.3 eV": 0.3, "0 to 1.5 eV": 0.54}, "shares_at_the_fermi_level_percent": {"Ni 3d": 80, "Ge 4p": 14, "Ta 5d": 2, "the rest": 5}, "states_at_the_fermi_level_per_eV_per_atom_of_its_element": {"Ta 5d": 0.079, "Ni 3d": 0.22, "Ge 4s": 0.002, "Ge 4p": 0.14}}, "structure": {"cell": {"a": 3.559, "c": 17.728}, "sites": [["Ta", "1a", 0, 0, 0], ["Ni", "1c", 0.5, 0.5, 0], ["Ni", "2e", 0, 0.5, 0.5], ["Ni", "2h", 0.5, 0.5, 0.2024], ["Ni", "2h", 0.5, 0.5, 0.4006], ["Ni", "4i", 0, 0.5, 0.1029], ["Ni", "4i", 0, 0.5, 0.3018], ["Ge", "2g", 0, 0, 0.2054], ["Ge", "2g", 0, 0, 0.4018]], "relaxed_in": "r²SCAN", "starting_structure": "a calculated one from the Alexandria database"}, "ground_state": {"method": "r²SCAN", "program": "our DFT code", "energy_above_hull_meV_per_atom": 0, "magnetic_order": "none"}, "notes_on_the_results": {"notes": ["Within 1.5 eV of the Fermi level the density of states, per eV and atom and averaged over about 0.1 eV, is highest (3.03) at −1.35 eV. It stays above half of that from −1.83 to −0.83 eV, which reaches beyond those 1.5 eV. Within 1.5 eV of the Fermi level it is lowest (0.21) at the Fermi level."]}, "run_times": {"this_property": ["Our DFT code, r²SCAN single point with density of states (20 atoms, 300 k-points, 1,296-point k-mesh for the density of states): 45 s on 16 vCPUs (AMD EPYC)."]}}